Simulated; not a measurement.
{"series": "Rh(acac)(CO)2* + H* → Rh(CO)2* + Hacac* (Hacac is acetylacetone (enol), C5H8O2) (acac is acetylacetonate, C5H7O2), on the clean faces of conductors", "what_changes": "the face", "about": "These values are gathered from the members' own records, and the series may have further members that aren't given here. A pair of members is compared in the methods that have both. The methods disagree on it if two put it in opposite orders, each by more than any stated margin, and it's otherwise too close to tell if one is within that margin. Signs are counted likewise. A percentage is null where the mean size is within the margin. Agreement between methods doesn't show that they're right.", "quantities": [{"quantity": "the reaction's energy, in eV", "methods_and_checks": ["Plane-wave PAW DFT. rev-vdW-DF2 made the structures and vibrations, from starts that learned potentials proposed, and r²SCAN+rVV10, optB88-vdW and RPBE are single points on those structures. optB88-vdW is close kin to rev-vdW-DF2, so their agreement shows little, and RPBE has no dispersion, so it binds large fragments too weakly. A star marks what is adsorbed. Each fragment is alone in its cell on a clean face, where a film that grows is crowded and rough. Energies are electronic, with no zero-point energy unless they say so. Against 9 binding energies of H, O and small molecules on Ru, Rh and Ir, derived from measurements, the mean absolute error was 0.33 eV (29% of the mean size) in rev-vdW-DF2, 0.49 (43%) in r²SCAN+rVV10, 0.33 (29%) in optB88-vdW and 0.29 (25%) in RPBE. In rev-vdW-DF2, all of them were too strong. RPBE's error is mostly that of NH₃ and two alkanes, which it binds too weakly or not at all. In rev-vdW-DF2, 7 differences between them of over 0.2 eV (0.61 on average) were 25% off, and 100% had the right sign. So rev-vdW-DF2 missed our pass mark (0.2 eV and 25%, with differences under 50% off and 85% right in sign). Trends between faces are barely tested. No measured case had a halogen, a precursor or a large ligand, or was on Mo or a compound. In all 26 whole reactions that were checked against tabulated enthalpies (of metal halides, carbonyls and RuO₄), all four methods put the way from the gaseous precursor to the film too far uphill, by a mean 1.6 to 1.9 eV a molecule (47% to 57% of the mean size). Their spread doesn't show this error, and how it's shared among the steps is unknown."], "members": [{"member": "MnP-type RhSi(011)", "rev-vdW-DF2": -0.41, "r²SCAN+rVV10": -0.35, "optB88-vdW": -0.39, "RPBE": -0.5}, {"member": "Rh(100)", "rev-vdW-DF2": 0.12, "r²SCAN+rVV10": 0.25, "optB88-vdW": 0.13, "RPBE": -0.11}, {"member": "Rh(111)", "note": "Rh(CO)2* has a ligand that touches its Rh only by another atom than the usual C, which is 2.59 Å away.", "rev-vdW-DF2": 0.32, "r²SCAN+rVV10": 0.31, "optB88-vdW": 0.45, "RPBE": 0.48}, {"member": "Rh(211)", "rev-vdW-DF2": -0.04, "r²SCAN+rVV10": 0.0, "optB88-vdW": 0.05, "RPBE": -0.16}, {"member": "RhAl(110)", "rev-vdW-DF2": -0.13, "r²SCAN+rVV10": 0.03, "optB88-vdW": -0.15, "RPBE": -0.18}], "agreement": {"margin": 0.05, "all methods but RPBE": {"on_each_member's_sign": {"agree": 3, "disagree": 0, "too_close_to_tell": 2}, "on_each_pair's_order": {"agree": 9, "disagree": 0, "too_close_to_tell": 1}}, "all methods": {"on_each_member's_sign": {"agree": 2, "disagree": 1, "too_close_to_tell": 2}, "on_each_pair's_order": {"agree": 8, "disagree": 0, "too_close_to_tell": 2}}, "r²SCAN+rVV10 against rev-vdW-DF2": {"on_each_member's_sign": {"agree": 3, "disagree": 0, "too_close_to_tell": 2}, "on_each_pair's_order": {"agree": 9, "disagree": 0, "too_close_to_tell": 1}, "mean_difference": 0.076, "mean_absolute_difference_as_percent_of_the_mean_size": 39.2, "mean_absolute_difference_in_changes_between_members_as_percent_of_their_mean_size": 25.1}, "optB88-vdW against rev-vdW-DF2": {"on_each_member's_sign": {"agree": 4, "disagree": 0, "too_close_to_tell": 1}, "on_each_pair's_order": {"agree": 10, "disagree": 0}, "mean_difference": 0.046, "mean_absolute_difference_as_percent_of_the_mean_size": 26.5, "mean_absolute_difference_in_changes_between_members_as_percent_of_their_mean_size": 22.2}, "RPBE against rev-vdW-DF2": {"on_each_member's_sign": {"agree": 3, "disagree": 1, "too_close_to_tell": 1}, "on_each_pair's_order": {"agree": 8, "disagree": 0, "too_close_to_tell": 2}, "mean_difference": -0.066, "mean_absolute_difference_as_percent_of_the_mean_size": 63.7, "mean_absolute_difference_in_changes_between_members_as_percent_of_their_mean_size": 49.7}}}, {"quantity": "the barrier, as the rise from the reactants to the highest of them, the top and the products, in eV", "methods_and_checks": ["Plane-wave PAW DFT. rev-vdW-DF2 made the structures and vibrations, from starts that learned potentials proposed, and r²SCAN+rVV10, optB88-vdW and RPBE are single points on those structures. optB88-vdW is close kin to rev-vdW-DF2, so their agreement shows little, and RPBE has no dispersion, so it binds large fragments too weakly. A star marks what is adsorbed. Each fragment is alone in its cell on a clean face, where a film that grows is crowded and rough. Energies are electronic, with no zero-point energy unless they say so. Against 15 barriers of small molecules on Ru, Rh, Ir and NiAl, derived from measurements (three are those of functionals that match molecular beams, one of them RPBE), the mean absolute error was 0.41 eV (46% of the mean size) in rev-vdW-DF2, 0.50 (55%) in r²SCAN+rVV10, 0.35 (39%) in optB88-vdW and 0.16 (18%) in RPBE. On average rev-vdW-DF2 put the 7 from the gas 0.56 eV (77%) too low, the 5 splittings on the surface 0.29 eV (31%) too low and the 3 recombinations 0.28 eV (22%) too high. In rev-vdW-DF2, 29 differences between them of over 0.2 eV (0.87 on average) were 58% off, and 86% had the right sign. So rev-vdW-DF2 missed our pass mark (0.2 eV and 25%, with differences under 50% off and 85% right in sign). RPBE met it. Trends between faces are barely tested. No measured case had a halogen, a precursor or a large ligand, or was on Mo or a silicide. In all 26 whole reactions that were checked against tabulated enthalpies (of metal halides, carbonyls and RuO₄), all four methods put the way from the gaseous precursor to the film too far uphill, by a mean 1.6 to 1.9 eV a molecule (47% to 57% of the mean size). Their spread doesn't show this error, and how it's shared among the steps is unknown."], "members": [{"member": "MnP-type RhSi(011)", "note": "On the lowest proposed path DFT couldn't converge this step's saddle, so the barrier is only an estimate, which may be too high or too low.", "r²SCAN+rVV10": 0.8, "optB88-vdW": 0.83, "RPBE": 0.69}, {"member": "Rh(100)", "rev-vdW-DF2": 1.52, "r²SCAN+rVV10": 1.67, "optB88-vdW": 1.53, "RPBE": 1.46}, {"member": "Rh(111)", "note": "Rh(CO)2* has a ligand that touches its Rh only by another atom than the usual C, which is 2.59 Å away. ", "rev-vdW-DF2": 1.3, "r²SCAN+rVV10": 1.44, "optB88-vdW": 1.3, "RPBE": 1.16}, {"member": "Rh(211)", "rev-vdW-DF2": 0.82, "r²SCAN+rVV10": 0.99, "optB88-vdW": 0.86}, {"member": "RhAl(110)", "rev-vdW-DF2": 1.31, "r²SCAN+rVV10": 1.58, "optB88-vdW": 1.18, "RPBE": 0.26}]}]}